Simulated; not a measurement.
{"formula": "Ni2TiO4", "space_group": "Fd-3m", "property": "surface energy and band edges", "of": {"face": "(1 1 0)", "termination": "half a plane of NiO2, with NiTiO2 at 1.49 Å beneath it as cut"}, "method": {"name": "r²SCAN+U (U = 2.4 eV on Ni and 1.4 eV on Ti) on a slab", "program": "dft", "known_error": "Magnets with a gap are untested, and on ten faces of other crystals ionisation energies were on average 0.8 eV too low in r²SCAN and 0.4 eV off in HSE06, and up to 1.7 and 1.1 too low. No slab in those tests had a U."}, "notes": ["The slab was started in the crystal's magnetic order, and no other was tried at the face.", "The band edges are the crystal's own, and leave out the face's states in the gap.", "The moments are sizes, for each element's outermost atoms, however deep those lie. Each is within a sphere whose radius is about 0.4 of its atom's shortest bond, so a change in that bond at the face changes the value by that alone.", "The cut leaves half of one plane on each side, and a face that ends in a whole plane can have very different values.", "The cut breaks 28.4 Ni–O (2.07 Å) bonds per nm², for the two new faces together.", "With a U, the d or f electrons at a face may have several states, and no other was sought.", "The slab is bare and stoichiometric. A learned potential (PET-OMat) chose its cut and starting positions, from which r²SCAN+U relaxed it, with its middle held. A reconstruction may have been missed.", "The remaining notes are on the crystal's structure and ground state.", "In our tests on oxides of divalent Mn or Ni, the gap in r²SCAN with a U was mostly too narrow, by up to 1.8 eV.", "r²SCAN+U can choose the wrong magnetic order, or give one to a crystal that really has none."], "caution": "Some of these results are doubtful; see the notes after them.", "structure": {"origin_choice": 2, "cell": {"a": 8.352}, "sites": [["Ni", "16c", 0, 0, 0], ["Ti", "8b", 0.375, 0.375, 0.375], ["O", "32e", 0.2477, 0.2477, 0.2477]], "relaxed_in": "r²SCAN+U (U = 2.4 eV on Ni and 1.4 eV on Ti)", "starting_structure": "a calculated one from the Alexandria database", "slab": {"atoms": 84, "thickness_A": 17.7, "surface_cell": {"a": 5.91, "b": 8.35, "gamma": 90.0}}}, "values": {"surface_energy_J_per_m2": 1.7, "ionisation_energy_eV": 5.88, "electron_affinity_eV": 2.97, "gap_at_face_eV": 1.59, "filled_surface_states_above_valence_top_eV": 0.66, "empty_surface_states_below_conduction_bottom_eV": 0.66, "tensile_surface_stress_averaged_over_directions_N_per_m": 0.9, "outer_atoms_move_out_from_slab_middle_A": {"Ni": -0.42, "O": -0.43}, "moment_within_spheres_of_topmost_atoms_μB": {"Ni": 1.61}, "their_moment_within_spheres_in_the_crystal_μB": {"Ni": 1.69}}, "ground_state": {"method": "r²SCAN+U", "program": "dft", "energy_above_hull_meV_per_atom": 3, "magnetic_order": "ferromagnetic"}, "notes_on_the_results": {"notes": ["Relaxing forms new Ti–O bonds of 1.96 Å.", "It moves O atoms by up to 1.5 Å, so the values are of a face that has rearranged, and may no longer end as it was cut.", "A calculation of the band edges in HSE06 failed, since the slab's spins changed in one of its runs.", "Another cut of this face gives 1.69 J/m².", "The remaining notes are on the crystal's structure and ground state.", "The gap depends on the magnetic order: on the k-points of the final runs in r²SCAN+U, an order with opposed spins at +0.7 meV per Ni has a gap about 0.3 eV wider than the given order's."]}, "run_times": {"this_property": ["The learned potential PET-OMat, first guess at the structure, which DFT may not use (14 atoms): 7 s on 4 vCPUs (Intel Xeon).", "The learned potential PET-OMat, screening and relaxations of candidate slabs, 4 runs: from 98 s (at most 96 atoms, 1 face) to 5.3 min (at most 96 atoms, 7 faces) on 16 vCPUs, summing to 13 min.", "r²SCAN+U relaxation in a fixed cell, 8 runs (spin-polarised, cell with vacuum): from 45 s (42 atoms, 9 k-points, 6 steps) to 5.5 min (140 atoms, 6 k-points, 5 steps) on 16 vCPUs (AMD EPYC), summing to 19 min.", "r²SCAN+U single point, 12 runs (spin-polarised, cell with vacuum): from 26 s (42 atoms, 9 k-points) to 5.4 min (140 atoms, 8 k-points) on 16 vCPUs (AMD EPYC), summing to 21 min.", "r²SCAN+U single point, 3 runs (spin-polarised): from 12 s (14 atoms, 108 k-points) to 20 s (28 atoms, 40 k-points) on 4 vCPUs (AMD EPYC), summing to 51 s.", "r²SCAN+U single point with band energies, 4 runs (spin-polarised, cell with vacuum): from 4.1 min (70 atoms, 16 k-points, bands at 28 k-points) to 12 min (140 atoms, 8 k-points, bands at 18 k-points) on 16 vCPUs (AMD EPYC), summing to 26 min.", "r²SCAN+U single point with band energies (14 atoms, 4×4×4 k-mesh, bands at 1 k-point, spin-polarised): 8 s on 4 vCPUs (AMD EPYC).", "HSE06 single point (14 atoms, 4×4×4 k-mesh, spin-polarised): 14 s on 16 vCPUs (AMD EPYC).", "HSE06 single point, 3 runs (spin-polarised, cell with vacuum): from 34 min (42 atoms, 9 k-points) to 2.0 h (56 atoms, 6 k-points) on 16 vCPUs (AMD EPYC), summing to 4.1 h.", "HSE06 single point, unfinished (84 atoms, 6 k-points, spin-polarised, cell with vacuum): 5.0 h on 32 vCPUs (AMD EPYC).", "Together these used 246 vCPU-hours.", "These runs were for 4 cuts of its faces together."]}}